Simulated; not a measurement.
{"formula": "Sc3Ag4Ge2", "space_group": "P-62m", "property": "plasma frequency and Fermi velocity", "method": {"name": "r²SCAN", "program": "The DFT code and BoltzTraP2 26.3.1", "known_error": "In our tests on 28 metals, its plasma frequencies missed the measured ones by 13% in the median and were mostly too high, most of all in the magnets Fe and FeSn, at 1.7 and 2.6 times the measured."}, "notes": ["BoltzTraP2 interpolated the bands from 126 irreducible k-points. The sums over the Fermi surface are at 300 K, without spin–orbit coupling. The plasma frequency is Drude's, unscreened. All electrons are taken to have one mean free path λ, which isn't calculated. Correlations that make electrons heavier are left out."], "values": {"plasma_frequency_eV": 3.75, "rms_fermi_velocity_1e5_m_per_s": 5.21, "resistivity_times_mean_free_path_1e-16_ohm_m2": 18.8, "lowest_plasma_frequency_eV": 3.3, "highest_plasma_frequency_eV": 4.52, "resistivity_times_mean_free_path_along_best_axis_1e-16_ohm_m2": 11.8, "resistivity_times_mean_free_path_along_worst_axis_1e-16_ohm_m2": 26.6}, "structure": {"cell": {"a": 6.985, "c": 3.993}, "sites": [["Sc", "3f", 0.4182, 0, 0], ["Ag", "1a", 0, 0, 0], ["Ag", "3g", 0.7392, 0, 0.5], ["Ge", "2d", "1/3", "2/3", 0.5]], "relaxed_in": "r²SCAN", "starting_structure": "a calculated one from the Open Quantum Materials Database"}, "ground_state": {"method": "r²SCAN", "program": "dft", "energy_above_hull_meV_per_atom": 38, "magnetic_order": "none"}, "notes_on_the_results": {"notes": ["The plasma frequency is 3.30 eV in the ab plane and 4.52 along c, with a root mean square of 3.75. On their own k-mesh, these sums have 0.37 states per eV and atom at the Fermi level.", "The resistivity times λ is 26.6 × 10⁻¹⁶ Ω m² in the ab plane and 11.8 along c, with a harmonic mean of 18.8."]}, "run_times": {"this_property": ["r²SCAN single point with band energies (9 atoms, 360 k-points, bands at 56 k-points): 27 s on 4 vCPUs (AMD EPYC).", "r²SCAN single point with band energies, 2 runs (9 atoms, 360 k-points): 13 s (bands at 126 k-points) and 21 s (bands at 320 k-points) on 16 vCPUs (AMD EPYC).", "BoltzTraP2, band interpolation and Boltzmann transport, 2 runs (9 atoms, 4 bands): 5 s (56 irreducible k-points) and 5 s (126 irreducible k-points) on 4 vCPUs (AMD EPYC).", "Together these used 12 vCPU-minutes."]}}